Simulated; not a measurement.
{"material": "a (001) superlattice of anatase TiO₂ and SiO₂, with 1 and 1 planes of cations in turn, stress-free", "wanted": "its permittivity, soft modes and gap, as a capacitor's dielectric", "series": ["a (001) superlattice of anatase TiO₂ and another oxide, with 1 and 1 planes of cations in turn, stress-free: that oxide changes", "a (hkl) superlattice of anatase TiO₂ and SiO₂, with 1 and 1 planes of cations in turn, stress-free: the layers' plane changes", "a (001) superlattice of anatase TiO₂ and SiO₂, stress-free: the number of planes of each changes"], "method": "Plane-wave PAW DFT in VASP 6.6.1 (a patched build, r10), at 0 K and without spin, in a neutral periodic cell, Ti₂Si₂O₈. It has a cutoff of 600 eV, mostly the GW potentials, a correction for Pulay stress, and 16 k-points, moved a quarter of a step off Γ. The learned potential PET-MAD searched for distortions from 34 shaken starts, and PBEsol relaxed its lowest minimum. Each functional relaxed the atoms and the lattice itself, and went on downhill wherever a vibration at Γ was unstable, alone or with a strain, whose stiffness was taken from the learned potential. So only distortions with this cell's period were tried. Force constants are by central differences: along all 33 directions in PBEsol, and along the soft and polar ones (8 in r²SCAN+rVV10 and 8 in the LDA) in the others, with PBEsol's between the rest. Optical permittivities and Born charges are by perturbation theory, which VASP doesn't have for meta-GGAs. So each permittivity that is labelled r²SCAN+rVV10 has that functional's structure and forces, but PBEsol's optical part and Born charges on that structure. For fields of 1 MV/cm, the atoms are relaxed at fixed strain under the field's forces on their zero-field Born charges, with the symmetry that the field leaves. Gaps are on a finer mesh through Γ. A hybrid's is for the r²SCAN+rVV10 structure, as PBEsol's gap there plus the hybrid's change from it on a coarse mesh. The dielectric-dependent hybrid is PBE0 with its share of exact exchange set to 1 over PBEsol's mean optical permittivity there.", "definitions": "Permittivities are relative and at fixed strain, for one domain with classical ions at 0 K, and have no part from moving walls, hopping defects or carriers. a, b and c are the conventional axes of the ideal anatase structure, as this cell deforms them. Where it shears them, values along a, b and c are along the three perpendicular directions that lie nearest to them. A mean is a third of the trace. A numerical range is for every force constant being 0.1 eV/Å² stiffer or softer, and a permittivity is given as over a value where a direction that carries a dipole is too flat to resolve. The permittivity between two fields is the change in electric displacement over the change in field, each applied to the relaxed cell. An axis's soft mode is the lowest transverse vibration that gives at least a tenth of the ions' permittivity along it, or else the one that gives most. Where several give about a tenth, a slight change in the forces can change which that is. A negative frequency is an imaginary one. A polar distortion is one that allows a polarisation which the ions on their ideal sites wouldn't, and may be only a dopant's off-centring. Shifts are from the nearest ideal sites, less the anions' mean shift. Their polarisation has no part from the electrons, and includes that of the atoms that move around a dopant or vacancy, which isn't ferroelectricity. Space groups hold within 0.012 Å, and coordinations are Hoppe's effective ones. A cell's framework is the bonds of the cations on Ti's sites, up to 1.3 times each one's mean length. The cell counts as its phase while it keeps most of the ideal framework's bonds, gains few others, and keeps roughly its shape, so it may be tilted, distorted, or rebuilt around a dopant.", "known_errors": ["Against measurements, where the first method is judged by marks that were set beforehand. In these checks alone, a cell with any polar distortion counts as having a 1/ε of 0, since none of the measured crystals is ferroelectric.", "1/ε of rutile, anatase, SnO₂ and GeO₂ at room temperature, in r²SCAN+rVV10, PBEsol and the LDA: 7 values are off by a mean 27%, 31% and 21%, or with signs −23%, −31% and −19% (mark 20%). That misses.", "1/ε of rutile, titanates and BaZrO₃ under 50 K, in r²SCAN+rVV10, PBEsol and the LDA: 6 values are off by a mean 32%, 49% and 31%, or with signs −27%, −49% and −2.7% (mark 20%). That misses.", "1/ε between undoped oxides or their axes, in r²SCAN+rVV10, PBEsol and the LDA: 20 changes are off by 23%, 24% and 26% of their mean size (mark 50%); the sign is right in 20, 20 and 20 of 20 (mark 80%). That passes. Scored again afterwards, with each polar cell's own permittivity: 20 changes are off by 24%, 26% and 26% of their mean size; the sign is right in 20, 19 and 20 of 20.", "SrTiO₃'s permittivity between ±1 MV/cm at room temperature, from a fit that is probably extrapolated, and which of two directions in rutile a field lowers more, in r²SCAN+rVV10, PBEsol and the LDA: 1 value is off by 39%, 54% and 17%, or with signs 39%, 54% and 17% (mark 30%); the sign is right in 1, 1 and 1 of 1 (mark 100%). That misses.", "Undoped oxides' soft modes at room temperature, in r²SCAN+rVV10, PBEsol and the LDA: 11 values are off by a mean 17%, 27% and 15%, or with signs −14%, −27% and −9% (mark 15%). That misses.", "Undoped oxides' lattice constants at room temperature, in r²SCAN+rVV10, PBEsol and the LDA: 12 values are off by a mean 0.2%, 0.3% and 1.2%, or with signs −0.2%, −0.3% and −1.2% (mark 0.5%). That passes.", "Undoped oxides' optical permittivity, which for the first method is PBEsol's on its structure, in r²SCAN+rVV10, PBEsol and the LDA: 7 values are off by a mean 15%, 16% and 15%, or with signs 15%, 16% and 15% (mark 10%). That misses.", "Undoped oxides' gaps, mostly optical ones, in HSE06, the dielectric-dependent hybrid, r²SCAN+rVV10, PBEsol and the LDA: 18 values are off by a mean 8%, 6%, 29%, 42% and 40%, or with signs −2.6%, 3.0%, −29%, −42% and −40% (mark 10%); 11 changes are off by 38%, 20%, 38%, 48% and 43% of their mean size (mark 50%); the sign is right in 10, 11, 10, 9 and 10 of 11 (mark 80%). That passes.", "No superlattice has a check against measurements.", "A ferroelectric cell's permittivity is that of one frozen domain. So a dopant or strain that makes it more polar can lower it here, and yet raise it at room temperature, by bringing the Curie point nearer. No such permittivity has a check against measurements.", "A finer k-mesh moved a soft mode's force constant by up to 0.1 eV/Å² in rutile, anatase and SrTiO₃, which is about 3% of a permittivity of 100, and 30% of one of 1,000. Equivalent axes can differ by as much. Four cases were repeated whole on finer meshes, which moved their gaps by under 1%.", "In the first 63 repeats in Quantum ESPRESSO, with other potentials, PBEsol's 1/ε differed by a median 3%. Soft crystals differed more: KTaO₃'s permittivity was about 330 here and 2,500 there, and BaO's 109 and 75.", "The learned potential slightly favours polar forms. Of the first 135 cells that were searched again from another seed, two ended lower, by 1 and 4 meV per formula unit. "], "static_permittivity_normal_to_the_layers": {"r²SCAN+rVV10": 11.8, "PBEsol": 11.9, "LDA": 11.7}, "static_permittivity_along_a_b_c": {"r²SCAN+rVV10": [15.9, 15.9, 11.8], "PBEsol": [15.9, 15.9, 11.9], "LDA": [14.9, 14.9, 11.7]}, "mean_static_permittivity": {"r²SCAN+rVV10": 14.5, "PBEsol": 14.6, "LDA": 13.9}, "optical_permittivity_along_a_b_c": {"PBEsol on the r²SCAN+rVV10 structure": [4.91, 4.91, 5.2], "PBEsol": [4.91, 4.91, 5.2], "LDA": [4.91, 4.91, 5.17]}, "normal to the layers": {"static_permittivity's_numerical_range": {"r²SCAN+rVV10": [11.8, 11.8], "PBEsol": [11.9, 12.0], "LDA": [11.7, 11.8]}, "permittivity_between_fields_of_±1_MV_per_cm": {"r²SCAN+rVV10": 11.8, "PBEsol": 11.9, "LDA": 11.7}, "polarisation_gained_in_each_field_uC_per_cm2": {"r²SCAN+rVV10": [0.96, 0.96], "PBEsol": [0.97, 0.97], "LDA": [0.95, 0.95]}, "energy_stored_in_each_field_J_per_cm3": {"r²SCAN+rVV10": [0.48, 0.48], "PBEsol": [0.48, 0.48], "LDA": [0.47, 0.47]}}, "soft_mode_along_a_b_c_per_cm": {"r²SCAN+rVV10": [390, 390, 463], "PBEsol": [382, 382, 460], "LDA": [395, 395, 473]}, "its_share_of_the_ions'_permittivity": {"r²SCAN+rVV10": [0.55, 0.55, 0.65], "PBEsol": [0.48, 0.48, 0.63], "LDA": [0.43, 0.43, 0.62]}, "the_cell's_lowest_and_highest_optical_vibration_per_cm": {"PBEsol": [139, 876]}, "gap_eV": {"r²SCAN+rVV10": 2.45, "PBEsol": 2.15, "LDA": 2.16, "HSE06": 3.65, "dielectric-dependent hybrid": 3.94}, "dielectric-dependent_hybrid's_share_of_exact_exchange": 0.2, "space_group": {"r²SCAN+rVV10": "I-4m2", "PBEsol": "I-4m2", "LDA": "I-4m2"}, "a_b_c_A": {"r²SCAN+rVV10": [3.592, 3.592, 9.258], "PBEsol": [3.596, 3.596, 9.32], "LDA": [3.568, 3.568, 9.267]}, "angles_deg": {"r²SCAN+rVV10": [90.0, 90.0, 90.0], "PBEsol": [90.0, 90.0, 90.0], "LDA": [90.0, 90.0, 90.0]}, "volume_per_formula_unit_A3": {"r²SCAN+rVV10": 29.87, "PBEsol": 30.13, "LDA": 29.49}, "mean_polar_shift_of_Ti_along_a_b_c_A": {"r²SCAN+rVV10": [0.0, 0.0, 0.0], "PBEsol": [0.0, 0.0, 0.0], "LDA": [0.0, 0.0, 0.0]}, "what_explains_them_in_r²SCAN+rVV10": {"by_element": {"Si": {"mean_bond_A": 1.789, "shortest_bond_A": 1.742, "coordination": 5.9, "largest_shift_A": 0.0, "mean_PBEsol_born_charge_along_a_b_c_e": [3.92, 3.92, 4.19]}, "Ti": {"mean_bond_A": 1.918, "shortest_bond_A": 1.885, "coordination": 5.8, "largest_shift_A": 0.0, "mean_PBEsol_born_charge_along_a_b_c_e": [5.58, 5.58, 4.65]}, "O": {"largest_shift_A": 0.18, "mean_PBEsol_born_charge_along_a_b_c_e": [-2.38, -2.38, -2.21]}}, "framework's_bonds": {"ideal": 24, "lost": 0, "new": 0}, "valence_edge": {"over_the_mean_potential_at_the_oxygen_cores_eV": 122.9, "elements'_shares": {"O": 0.87, "Ti": 0.12}}, "conduction_edge": {"over_the_mean_potential_at_the_oxygen_cores_eV": 125.35, "elements'_shares": {"Ti": 0.98}}}, "changes": {"from": "anatase TiO₂, stress-free", "1000 over the mean static permittivity": {"r²SCAN+rVV10": 48.0, "PBEsol": 49.3, "LDA": 49.8, "methods_agree_on_the_sign": "yes"}, "the gap, in eV": {"r²SCAN+rVV10": -0.1, "PBEsol": 0.01, "LDA": 0.05, "HSE06": -0.04, "dielectric-dependent hybrid": 0.44, "methods_agree_on_the_sign": "no"}}, "r²SCAN+rVV10_structure": {"cell_A": [[3.592, 3.592, 0.0], [3.592, -3.592, 0.0], [-1.796, -1.796, -4.629]], "fractional_positions": {"Si": "0.0000 0.7500 0.5000; 0.5000 0.2500 0.5000", "Ti": "0.0000 0.0000 0.0000; 0.5000 0.5000 0.0000", "O": "0.2817 0.5000 0.5635; 0.1881 0.7500 0.8763; 0.7817 0.0000 0.5635; 0.3119 0.2500 0.1237; 0.6881 0.2500 0.8763; 0.2183 0.0000 0.4365; 0.8119 0.7500 0.1237; 0.7183 0.5000 0.4365"}}, "run_times": ["a search with the learned potential PET-MAD (12 atoms): 49 s on 16 vCPUs (AMD EPYC).", "PBEsol relaxation in VASP, 2 runs (12 atoms): 36 to 63 s each on 16 vCPUs (AMD EPYC).", "PBEsol forces on displaced atoms in VASP (12 atoms): 292 s on 16 vCPUs (AMD EPYC).", "r²SCAN+rVV10 relaxation in VASP (12 atoms): 224 s on 16 vCPUs (Intel Xeon).", "PBEsol permittivity and Born charges by perturbation theory in VASP, 2 runs (12 atoms): 119 to 169 s each on 16 vCPUs (AMD EPYC, Intel Xeon).", "r²SCAN+rVV10 forces on displaced atoms in VASP, 2 runs (12 atoms): 256 to 545 s each on 16 vCPUs (AMD EPYC).", "r²SCAN+rVV10 relaxation under constant forces in VASP (12 atoms): 153 s on 16 vCPUs (AMD EPYC).", "r²SCAN+rVV10 levels on a fine mesh in VASP (12 atoms): 143 s on 16 vCPUs (AMD EPYC).", "PBEsol relaxation under constant forces in VASP (12 atoms): 59 s on 16 vCPUs (AMD EPYC).", "PBEsol levels on a fine mesh in VASP, 2 runs (12 atoms): 83 to 86 s each on 16 vCPUs (AMD EPYC).", "LDA relaxation in VASP (12 atoms): 68 s on 16 vCPUs (AMD EPYC).", "LDA forces on displaced atoms in VASP, 2 runs (12 atoms): 45 to 95 s each on 16 vCPUs (AMD EPYC).", "LDA permittivity and Born charges by perturbation theory in VASP (12 atoms): 130 s on 16 vCPUs (AMD EPYC).", "LDA relaxation under constant forces in VASP (12 atoms): 48 s on 16 vCPUs (AMD EPYC).", "LDA levels on a fine mesh in VASP (12 atoms): 63 s on 16 vCPUs (AMD EPYC).", "HSE06 single point in VASP (12 atoms): 437 s on 32 vCPUs (AMD EPYC).", "dielectric-dependent hybrid single point in VASP (12 atoms): 304 s on 32 vCPUs (AMD EPYC)."]}